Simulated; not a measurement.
{"material": "amorphous Nd₂O₃ on GaN", "family": "amorphous insulators on GaN and silicon carbide", "design": {"channel": "GaN", "host": "Nd", "guest": null, "share": 0.5, "nitrogen": 0}, "what": "one cell of amorphous Nd₂O₃", "formula": "Nd38O57", "method": "Quenched from the melt with the learned potential PET-MAD, which also gave the vibrations, and relaxed with its cell in r²SCAN (our DFT code). The gap with vibrations is from one snapshot, so its difference from the gap at rest is noisy. A gap is at Γ. It passes over one filled level for every 20 anions, and up to as many empty ones that are spread over fewer than ten atoms. The optical permittivity is from r²SCAN in VASP.", "check_against_measurements": {"summary": "Barriers for holes were compared with 18 photoemission values from three groups, mostly of simple oxides on GaN. A change of insulator within one group's values was 0.63 eV off, against 1.03 eV for predicting no change, but among the metal oxides alone it was hardly better than predicting no change. Barriers for electrons failed the same check (1.6 eV off, no better than no change), and oxynitrides, the interface's own dipole and the other properties are unchecked.", "properties": {"barrier for holes": {"bar": "missed, with an error in a change of 0.63 eV, where 0.5 was allowed and predicting no change gives 1.03", "least_change_taken_as_resolved": "0.65 eV"}}, "failed": {"barrier for electrons": "an error in a change of 1.63 eV, against a bar of 0.50 and 1.60 for predicting no change"}}, "known_limit": "Against 12 measured cases on GaN and SiC, ten of this method's conduction edges were within about 0.8 eV, as often high as low. MgO's was about 3 eV too low, and that of an oxide of Al and Ti 1.5 eV too high. So a change in the barrier for electrons between insulators was no better than predicting none. Where our DFT code holds a lanthanide's 4f shell in the core, it uses pslibrary's PAW files with an added f projector. That projector was set by agreement with VASP, so a repeat in VASP isn't wholly independent.", "caveats": ["The learned potential treated Nd as La. DFT has Nd with its 4f shell in the core, so the edges leave out any 4f levels.", "By our own rule, a cell is partly crystallised if its cations' strongest Bragg peak is over half a perfect crystal's. Glassy ones have 0.15 to 0.4 of it, and some lie between.", "The hybrid's gaps of these glasses can miss those of real films by about 2 eV either way. Silica's is 9.9 eV against a measured 8.9 (Afanas'ev and Stesmans, 2000), and MgO's barriers on GaN are 2.3 eV for holes and 0.1 for electrons, against a measured 1.2 and 2.8 (Supardan and colleagues, 2019)."], "quench_ps": 13.8, "partly_crystallised": false, "density_g_cm3": 6.436, "optical_permittivity_zz": 4.156, "gap_ev": {"r2scan": 3.623, "hse06": 4.547, "dielectric_dependent_pbe0": 5.198, "dielectric_dependent_pbe0_with_vibrations": 4.744}, "cations": {"Nd": {"anions_around": 6.053, "median_bond_angstrom": 2.405}}, "largest_force_left_ev_angstrom": 0.024, "structure_from_learned_potential": {"lattice_angstrom": [[12.178, 0.0, 0.0], [0.0, 12.178, 0.0], [0.0, 0.0, 12.178]], "sites_fractional": [["Nd", 0.774, 0.438, 0.1365], ["O", 0.1432, 0.934, 0.7896], ["Nd", 0.0531, 0.7821, 0.8824], ["Nd", 0.1564, 0.3371, 0.6195], ["O", 0.778, 0.293, 0.0055], ["Nd", 0.6427, 0.1777, 0.0873], ["Nd", 0.5282, 0.9006, 0.1209], ["O", 0.256, 0.3512, 0.0061], ["O", 0.7246, 0.5717, 0.2927], ["Nd", 0.1138, 0.9631, 0.1613], ["O", 0.503, 0.8694, 0.4439], ["O", 0.4628, 0.5087, 0.302], ["O", 0.681, 0.8075, 0.2105], ["Nd", 0.1638, 0.2302, 0.8877], ["O", 0.9609, 0.5865, 0.2072], ["Nd", 0.2434, 0.5427, 0.8314], ["O", 0.1905, 0.0293, 0.3533], ["Nd", 0.0182, 0.0807, 0.4277], ["O", 0.9369, 0.7026, 0.4812], ["O", 0.674, 0.3102, 0.2298], ["O", 0.2789, 0.3514, 0.7684], ["Nd", 0.0518, 0.7066, 0.3274], ["O", 0.8615, 0.797, 0.9624], ["Nd", 0.0552, 0.4849, 0.0668], ["Nd", 0.3281, 0.8801, 0.3453], ["Nd", 0.0129, 0.5924, 0.6269], ["O", 0.1815, 0.8621, 0.0058], ["Nd", 0.3158, 0.9391, 0.8895], ["O", 0.5961, 0.0103, 0.9832], ["O", 0.6259, 0.4187, 0.4997], ["O", 0.144, 0.6319, 0.9716], ["Nd", 0.3057, 0.5637, 0.429], ["O", 0.0776, 0.4667, 0.7584], ["O", 0.5093, 0.27, 0.7331], ["Nd", 0.4073, 0.1214, 0.6828], ["O", 0.8226, 0.9742, 0.7252], ["O", 0.3508, 0.9789, 0.159], ["O", 0.7988, 0.0587, 0.0896], ["Nd", 0.5411, 0.3432, 0.3532], ["Nd", 0.0376, 0.4134, 0.3496], ["O", 0.6069, 0.0452, 0.2482], ["O", 0.4806, 0.2839, 0.0636], ["Nd", 0.7928, 0.6515, 0.8357], ["O", 0.0224, 0.2436, 0.7315], ["O", 0.1451, 0.5041, 0.5044], ["Nd", 0.3341, 0.1587, 0.1062], ["O", 0.471, 0.1403, 0.4896], ["O", 0.684, 0.6024, 0.0207], ["Nd", 0.5268, 0.7669, 0.6204], ["O", 0.4287, 0.7568, 0.2322], ["O", 0.8073, 0.9968, 0.4386], ["O", 0.9472, 0.3558, 0.1864], ["Nd", 0.944, 0.1883, 0.0792], ["O", 0.6868, 0.731, 0.5196], ["O", 0.1877, 0.8046, 0.2372], ["O", 0.9483, 0.0663, 0.9138], ["O", 0.376, 0.9142, 0.701], ["Nd", 0.4854, 0.4314, 0.6272], ["O", 0.4473, 0.5202, 0.7982], ["Nd", 0.8223, 0.6988, 0.1296], ["O", 0.6227, 0.7262, 0.7809], ["O", 0.2421, 0.151, 0.6108], ["O", 0.022, 0.3254, 0.9626], ["O", 0.9504, 0.8309, 0.2192], ["Nd", 0.3488, 0.4389, 0.1566], ["Nd", 0.81, 0.9608, 0.2483], ["O", 0.1509, 0.1289, 0.063], ["Nd", 0.2915, 0.1918, 0.4209], ["Nd", 0.4329, 0.338, 0.8902], ["O", 0.3604, 0.2704, 0.2637], ["Nd", 0.7799, 0.9689, 0.9141], ["O", 0.1026, 0.2541, 0.4371], ["Nd", 0.5236, 0.6444, 0.9283], ["Nd", 0.9054, 0.3791, 0.8259], ["O", 0.3732, 0.5606, 0.0142], ["O", 0.3507, 0.3759, 0.5037], ["Nd", 0.8485, 0.8477, 0.5744], ["O", 0.1968, 0.5255, 0.2487], ["O", 0.0308, 0.9445, 0.5651], ["O", 0.344, 0.1341, 0.8889], ["O", 0.9299, 0.7419, 0.7304], ["O", 0.9256, 0.4532, 0.4843], ["O", 0.4572, 0.6165, 0.5403], ["Nd", 0.7693, 0.545, 0.4881], ["O", 0.8986, 0.5284, 0.9636], ["O", 0.1717, 0.6968, 0.7318], ["O", 0.4199, 0.8016, 0.9794], ["Nd", 0.6051, 0.0239, 0.43], ["Nd", 0.5761, 0.6824, 0.3331], ["Nd", 0.9949, 0.0545, 0.7339], ["O", 0.9725, 0.0733, 0.2476], ["Nd", 0.1988, 0.8524, 0.6228], ["O", 0.8374, 0.5199, 0.7048], ["O", 0.2331, 0.7517, 0.4587], ["Nd", 0.281, 0.7191, 0.094]]}, "structure_after_r2scan": {"lattice_angstrom": [[11.536, -0.229, -0.035], [-0.229, 11.813, 0.424], [-0.035, 0.424, 12.124]], "sites_fractional": [["Nd", 0.7489, 0.4101, 0.0966], ["O", 0.1689, 0.0042, 0.797], ["Nd", 0.0679, 0.8184, 0.8768], ["Nd", 0.135, 0.3744, 0.6054], ["O", 0.7854, 0.2489, 0.9806], ["Nd", 0.6393, 0.1541, 0.1011], ["Nd", 0.507, 0.8798, 0.1595], ["O", 0.2935, 0.314, 0.0174], ["O", 0.7038, 0.5226, 0.2512], ["Nd", 0.1142, 0.9231, 0.156], ["O", 0.4234, 0.932, 0.5096], ["O", 0.4654, 0.4855, 0.3222], ["O", 0.6764, 0.7798, 0.2143], ["Nd", 0.1881, 0.2182, 0.8682], ["O", 0.9583, 0.5461, 0.2127], ["Nd", 0.2461, 0.5732, 0.816], ["O", 0.2084, 0.0229, 0.4231], ["Nd", 0.0183, 0.07, 0.4226], ["O", 0.8943, 0.7041, 0.4943], ["O", 0.703, 0.2656, 0.2365], ["O", 0.2759, 0.3859, 0.7668], ["Nd", 0.0217, 0.6744, 0.3384], ["O", 0.8769, 0.772, 0.9669], ["Nd", 0.0672, 0.458, 0.0688], ["Nd", 0.3079, 0.8534, 0.3738], ["Nd", 0.065, 0.6923, 0.6127], ["O", 0.202, 0.855, 0.0075], ["Nd", 0.3508, 0.9625, 0.9054], ["O", 0.4844, 0.0418, 0.0404], ["O", 0.6326, 0.5116, 0.5024], ["O", 0.1371, 0.6291, 0.9613], ["Nd", 0.2945, 0.5651, 0.3772], ["O", 0.0898, 0.5255, 0.7035], ["O", 0.5319, 0.3295, 0.7218], ["Nd", 0.4707, 0.152, 0.6846], ["O", 0.7928, 0.9985, 0.7243], ["O", 0.3155, 0.9575, 0.2057], ["O", 0.7743, 0.0166, 0.0776], ["Nd", 0.6247, 0.3532, 0.3753], ["Nd", 0.9596, 0.3703, 0.3401], ["O", 0.6051, 0.0127, 0.2648], ["O", 0.5566, 0.3368, 0.0492], ["Nd", 0.8144, 0.6343, 0.8424], ["O", 0.0245, 0.2523, 0.7286], ["O", 0.0351, 0.502, 0.4644], ["Nd", 0.3336, 0.1406, 0.1154], ["O", 0.5176, 0.1957, 0.4879], ["O", 0.683, 0.5915, 0.9975], ["Nd", 0.4982, 0.784, 0.633], ["O", 0.4176, 0.7271, 0.2639], ["O", 0.8134, 0.0009, 0.439], ["O", 0.9512, 0.3156, 0.1643], ["Nd", 0.9538, 0.1555, 0.0676], ["O", 0.6407, 0.8288, 0.5098], ["O", 0.1765, 0.7538, 0.24], ["O", 0.9556, 0.005, 0.9095], ["O", 0.4277, 0.9456, 0.737], ["Nd", 0.465, 0.4771, 0.6069], ["O", 0.4442, 0.6028, 0.7459], ["Nd", 0.813, 0.6716, 0.1348], ["O", 0.6625, 0.7603, 0.7781], ["O", 0.29, 0.1532, 0.6197], ["O", 0.0452, 0.3076, 0.9527], ["O", 0.9346, 0.8053, 0.2198], ["Nd", 0.4015, 0.4207, 0.1506], ["Nd", 0.8022, 0.9368, 0.2575], ["O", 0.1548, 0.0976, 0.0461], ["Nd", 0.3054, 0.2121, 0.432], ["Nd", 0.4464, 0.3563, 0.8872], ["O", 0.377, 0.2491, 0.2558], ["Nd", 0.7769, 0.9283, 0.9071], ["O", 0.0921, 0.2514, 0.4404], ["Nd", 0.5315, 0.6675, 0.9096], ["Nd", 0.8906, 0.3481, 0.8414], ["O", 0.3839, 0.5458, 0.9804], ["O", 0.3061, 0.4063, 0.5037], ["Nd", 0.8182, 0.8583, 0.5936], ["O", 0.2327, 0.5121, 0.1975], ["O", 0.0281, 0.9535, 0.5868], ["O", 0.3849, 0.1646, 0.8635], ["O", 0.9337, 0.7619, 0.7358], ["O", 0.8085, 0.3522, 0.4539], ["O", 0.4306, 0.6559, 0.4975], ["Nd", 0.8231, 0.5134, 0.5457], ["O", 0.8936, 0.4908, 0.9662], ["O", 0.2029, 0.7641, 0.7358], ["O", 0.4424, 0.8004, 0.9982], ["Nd", 0.6019, 0.0228, 0.4451], ["Nd", 0.5851, 0.6472, 0.3545], ["Nd", 0.9808, 0.0642, 0.729], ["O", 0.9821, 0.0452, 0.2384], ["Nd", 0.2415, 0.9588, 0.6253], ["O", 0.8125, 0.4882, 0.727], ["O", 0.1818, 0.7239, 0.4617], ["Nd", 0.2776, 0.6906, 0.0907]]}, "run_times": ["r²SCAN and HSE06 on the channel's crystal in our DFT code (4 atoms): 11 s on 16 vCPUs (Intel Xeon).", "melt, quench and vibrations of the glass with PET-MAD, 6 runs (95 atoms): 1,860 to 2,078 s each on 4 vCPUs (AMD EPYC).", "r²SCAN relaxation of the glass in our DFT code, 6 runs (95 atoms): 143 to 691 s each on 16 vCPUs (AMD EPYC, Intel Xeon).", "levels of the glass in our DFT code, once with HSE06 and twice with dielectric-dependent PBE0, 6 runs (95 atoms): 255 to 420 s each on 16 vCPUs (AMD EPYC, Intel Xeon).", "melt and quench of the insulator on the channel with PET-MAD, 10 runs (277 atoms): 751 to 1,693 s each on 16 vCPUs (AMD EPYC, Intel Xeon).", "r²SCAN relaxation of the stack in our DFT code, 10 runs (367 atoms): 500 to 1,508 s each on 16 vCPUs (AMD EPYC, Intel Xeon)."]}